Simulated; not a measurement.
{"formula": "Fe8As", "space_group": "I4/mmm", "property": "relaxed structure and formation energy", "method": {"name": "r²SCAN", "program": "dft", "known_error": "On magnetic metals in our tests, it missed measured formation enthalpies by 0.08 eV per atom and volumes by 2% on average. Its competing phases and elements may have used any of our builds. Put on one zero, their energies agreed within 0.13 meV per atom in nine of ten, but about one magnetic run in fifty ended in another state."}, "notes": ["A learned potential took the relaxation's first steps, and DFT finished it. No distortion of lower symmetry was looked for, except any that an order of spins or orbitals brings, so the crystal may be unstable against one.", "The hull is built from a list of measured and predicted phases of these elements, in the same method. Most of those were relaxed by a learned potential and then loosely by DFT, which in a few left the potential's cell as it was.", "In our tests the cohesive energies of 22 transition metals missed by 0.4 eV per atom on average, and a compound carries its elements' errors in proportion.", "The states at the Fermi level are averaged over about 0.1 eV.", "A label such as Fe1 counts that element's sites, in the structure's order.", "Our list of phases has no other structure of this formula, so none was compared.", "r²SCAN puts the magnetic metals Cr, Fe and Co too low in energy beside many of their compounds, so one that has been made can seem unstable, most of all where that element is among its competing phases. In our tests, the formation energies of CoSb, Co₂P, Zr₂Co, HfCo₂, FeGe, FeSi and Cr₃Si lay about 0.1 to 0.2 eV per atom above measured ones, but those of Pt's alloys with Cr or Fe (CrPt₃, FePt, FePt₃ and Fe₃Pt) lay about as far below.", "r²SCAN can give a metal moments that are too large, or that the real one lacks, and can choose the wrong order."], "caution": "Some of these results are doubtful; see the notes after them.", "structure": {"cell": {"a": 7.41, "c": 3.99}, "sites": [["Fe", "8h", 0.3345, 0.3345, 0], ["Fe", "8i", 0.332, 0, 0], ["As", "2a", 0, 0, 0]], "relaxed_in": "r²SCAN", "before_relaxation": {"source": "a calculated one from the Alexandria database", "space_group": "I4/mmm", "cell": {"a": 7.401, "c": 3.919}, "sites": [["Fe", "8h", 0.3341, 0.3341, 0], ["Fe", "8i", 0.3332, 0, 0], ["As", "2a", 0, 0, 0]]}}, "values": {"formation_energy_eV_per_atom": 0.047, "energy_above_hull_meV_per_atom": 84, "cohesive_energy_eV_per_atom": 4.42, "band_gap_eV": 0.0, "states_at_fermi_level_per_eV_per_atom": 0.61, "unenhanced_sommerfeld_coefficient_mJ_per_K2_per_mol_of_atoms": 1.45, "density_g_per_cm3": 7.91, "volume_Å3_per_atom": 12.17, "magnetic_order": "ferromagnetic", "kind_of_order_is_decided_in_this_method": true, "net_moment_μB_per_formula_unit": 21.47, "dimensions_of_bonding": 3, "is_polar": false, "nearest_neighbours_Å": {"Fe–Fe": 2.45, "Fe–As": 2.46}, "neighbours": {"Fe1": "10 Fe at 2.45 to 2.67 Å and 2 As at 2.64 Å", "Fe2": "1 As at 2.46 Å and 11 Fe at 2.48 to 2.66 Å", "As": "12 Fe (4 at 2.46 and 8 at 2.64 Å) [AsFe₁₂ cuboctahedron]"}, "lowest_mixture_of_other_formulas": [{"formula": "Fe14As", "space_group": "P-1", "share_of_atoms": 0.897, "formation_energy_eV_per_atom": -0.029, "structure_is_from": "our own calculations"}, {"formula": "FeAs", "space_group": "Pnma", "share_of_atoms": 0.103, "formation_energy_eV_per_atom": -0.105, "structure_is_from": "the Materials Project"}], "energy_above_that_mixture_meV_per_atom": 84}, "notes_on_the_results": {"notes": ["In a separate calculation of its elastic constants at 0 K, a strain lowered the structure's energy, so it came out mechanically unstable. These values are for it undistorted.", "The formation energy is relative to ferromagnetic bcc Fe and black As (not its usual form)."]}, "run_times": {"relaxation_and_ground_state": ["The learned potential PET-OMat, first guess at the structure, which DFT may not use (9 atoms): 10 s on 4 vCPUs (AMD EPYC).", "r²SCAN single point, 8 runs: from 8 s (9 atoms, 384 k-points, light settings) to 23 s (9 atoms, 384 k-points, spin-polarised, light settings) on 4 vCPUs (AMD EPYC), summing to 2.1 min.", "r²SCAN single point, 9 runs (spin-polarised): from 8 s (9 atoms, 384 k-points, light settings) to 40 s (36 atoms, 200 k-points) on 16 vCPUs (AMD EPYC), summing to 2.7 min.", "r²SCAN relaxation, 7 runs (spin-polarised): from 10 s (9 atoms, 360 k-points, 6 steps) to 47 s (9 atoms, 360 k-points, 9 steps) on 16 vCPUs (AMD EPYC), summing to 3.3 min.", "r²SCAN single point with band energies (9 atoms, 1,029 k-points, bands at 229 k-points, spin-polarised): 22 s on 16 vCPUs (AMD EPYC).", "Together these used 1.8 vCPU-hours."]}}